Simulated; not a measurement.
{"formula": "Ti3Co2Au", "space_group": "P4/mmm", "property": "electric field gradients and quadrupole couplings", "method": {"name": "r²SCAN", "program": "dft", "known_error": "These runs use the DFT code's usual PAW data, as the ground state did."}, "notes": ["The gradients are for atoms at rest. Vzz is the tensor's principal value of largest size. A coupling is the size of eQVzz/h, for the isotope's tabulated quadrupole moment Q (Stone, IAEA, INDC(NDS)-0833, 2021). A site's number counts its element's sites in the structure's order.", "Spin–orbit coupling is left out, which can move the gradients at and beside Au. In our tests it moved some heavy elements' by next to nothing, and Bi's in Bi₂Se₃ by over half.", "The gradients are those of the magnetic state, whose order, uneven filling of the orbitals or slight distortion can give a site a gradient or an asymmetry that the structure's symmetry forbids. Where it makes a site's atoms differ, the largest is given. An NQR line leaves out the hyperfine field of that order, which would split it.", "The remaining notes are on the crystal's structure and ground state.", "r²SCAN puts the magnetic metals Cr, Fe and Co too low in energy beside many of their compounds, so one that has been made can seem unstable, most of all where that element is among its competing phases.", "r²SCAN can give a metal moments that are too large, or that the real one lacks, and can choose the wrong order."], "caution": "Some of these results are doubtful; see the notes after them.", "structure": {"cell": {"a": 2.949, "c": 10.018}, "sites": [["Ti", "1a", 0, 0, 0], ["Ti", "2g", 0, 0, 0.3036], ["Co", "2h", 0.5, 0.5, 0.1479], ["Au", "1d", 0.5, 0.5, 0.5]], "relaxed_in": "r²SCAN", "starting_structure": "a calculated one from the Alexandria database"}, "values": {"sites": {"Ti1": {"Vzz_1e21_V_per_m2": -0.03}, "Ti2": {"Vzz_1e21_V_per_m2": 1.76, "asymmetry": 0.0, "isotope": "49Ti", "quadrupole_coupling_size_MHz": 10.5, "highest_NQR_line_MHz": 2.26}, "Co": {"Vzz_1e21_V_per_m2": 0.65, "asymmetry": 0.0, "isotope": "59Co", "quadrupole_coupling_size_MHz": 6.6, "highest_NQR_line_MHz": 1.41}, "Au": {"Vzz_1e21_V_per_m2": -11.5, "asymmetry": 0.0, "Vzz_axis": "along c", "isotope": "197Au", "quadrupole_coupling_size_MHz": 152, "highest_NQR_line_MHz": 75.9}}}, "ground_state": {"method": "r²SCAN", "program": "dft", "energy_above_hull_meV_per_atom": 57, "magnetic_order": "ferromagnetic", "kind_of_order_is_decided_in_this_method": false}, "notes_on_the_results": {"notes": ["By Löwdin's projections in the DFT code, Au's d orbitals hold 9.60 electrons, and dxy + dx²−y² − (dxz + dyz)/2 − dz² is +0.02, with z along the axis of Vzz. These counts move charge from anions to cations, so they compare only between sites with like neighbours, and to about 0.03 electron. A positive imbalance makes Vzz more positive, but uneven p orbitals, which aren't counted, often outweigh it.", "The gradient at Au is less sure than the known error says. Those of linear gold(I) were 11 to 38% too small, and those of square-planar gold(III) up to 1.9 mm/s off, most of all where the measured one is near zero.", "At Ti1, Ti2 and Co, a coarser mesh of k-points may change the gradient by up to a quarter, or by 0.04 × 10²¹ V/m² where it is small.", "At Ti1 the asymmetry comes out as 0.00, and 49Ti's coupling and highest NQR line as 0.181 and 0.039 MHz. Only Vzz is given as a value, and it shows only that the gradient is near zero, since in a metal so small a one may be mostly the k-mesh's noise.", "The remaining notes are on the crystal's structure and ground state.", "The magnetic order is undecided, since the lowest states are too close to rank with confidence."]}, "run_times": {"this_property": ["r²SCAN single point with electric field gradients (6 atoms, 4,500 k-points, spin-polarised): 2.7 min on 4 vCPUs (Intel Xeon).", "r²SCAN single point with electric field gradients on a coarser k-mesh as a check (6 atoms, 2,250 k-points, spin-polarised): 4.7 min on 4 vCPUs (Intel Xeon).", "r²SCAN single point (6 atoms, 1,152 k-points, spin-polarised): 87 s on 4 vCPUs (AMD EPYC).", "Together these used 35 vCPU-minutes."]}}